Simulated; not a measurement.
{"formula": "LaPrO2Te", "space_group": "I4mm", "property": "band gap", "method": {"name": "HSE06, without phonons or spin–orbit coupling, but for the values that name the coupling", "program": "our DFT code", "known_error": "In our tests on six semiconductors with 4f electrons in the core, HSE06's gap was narrower than the measured one, mostly an edge of absorption, by 0.35 eV on average and by up to 0.6."}, "notes": ["HSE06's band edges were sought on its k-mesh, at points where the ground state's bands lie at or near their edges, and where its own levels pointed to a narrower gap. So a place that symmetry doesn't fix is usually taken from those bands, and is only rough.", "Real 4f levels can lie within the gap, and absorb light below it.", "Coordinates of k are in the reciprocal axes of the conventional cell.", "The remaining notes are on the crystal's structure and ground state.", "Pr is calculated as trivalent, with its 4f electrons held in the core, so their moment and levels are left out. Its PAW file is pslibrary's, regenerated with an added f projector that was set by agreement with VASP.", "Pr's filled 4f level can really lie above the anions' bands, and narrow the gap greatly. Pr₂O₃'s measured optical gap is 3.9 eV (quoted by Boust et al., arXiv:2110.00400), while in our test HSE06 gave 5.3 with Pr's 4f shell frozen.", "The ground state's values with spin–orbit coupling are our DFT code's without it, plus the changes that VASP finds in r²SCAN, since our DFT code can't add it with our PAW files that hold 4f electrons in the core."], "caution": "The crystal's structure or ground state is in some doubt; see the notes after the results.", "structure": {"cell": {"a": 4.114, "c": 13.112}, "sites": [["La", "2a", 0, 0, 0], ["Pr", "2a", 0, 0, 0.3187], ["O", "4b", 0, 0.5, 0.4098], ["Te", "2a", 0, 0, 0.6629]], "relaxed_in": "r²SCAN", "starting_structure": "a calculated one from the Alexandria database"}, "values": {"band_gap_eV": 2.56, "gap_type": "indirect", "valence_top_at": "near k = (0.33, 0, 0)", "conduction_bottom_at": "near k = (0.4, 0.4, 1)", "least_direct_gap_eV": 3.0, "least_direct_gap_at": "zone-boundary point k = (0, 0, 1)", "band_gap_with_spin_orbit_eV": 2.39, "least_direct_gap_with_spin_orbit_eV": 2.74}, "ground_state": {"method": "r²SCAN", "program": "our DFT code", "energy_above_hull_meV_per_atom": 0, "band_gap_eV": 2.25, "band_gap_with_spin_orbit_eV": 2.08, "magnetic_order_without_4f_moments": "none"}, "notes_on_the_results": {"notes": ["The gap with spin–orbit coupling is HSE06's, less the 0.17 eV that the coupling takes from the gap in VASP's r²SCAN on this structure. That is only an estimate, and may be too wide, since VASP's band edges weren't searched for. The least direct gap with it is estimated in the same way. The coupling can't be added in our DFT code, since our PAW files with 4f electrons in the core are only scalar-relativistic.", "The remaining notes are on the crystal's structure and ground state.", "The ground state's band edges weren't searched for again with spin–orbit coupling, so its gap with that may be too wide."]}, "run_times": {"this_property": ["Our DFT code, HSE06 single point with band energies (5 atoms, 147 k-points, bands at 6 k-points): 15 min on 16 vCPUs (Intel Xeon)."]}}